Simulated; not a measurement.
{"formula": "KH2F3", "space_group": "C2/c", "property": "effective masses", "method": {"name": "r²SCAN without spin–orbit coupling or phonons, as the bare bands' conductivity masses, averaged over each edge's carriers at 300 K", "program": "The DFT code and BoltzTraP2 26.3.1", "known_error": "We have no test on bands as narrow as its holes', whose masses depend strongly on the functional, and whose real carriers often hop as small polarons, while in our tests the electrons' masses of 12 semiconductors were 8% off HSE06's."}, "notes": ["A carrier's mass is the harmonic mean over directions.", "The distance to the next band is the least at one k-point, among the states within 0.1 eV of the edge.", "Coordinates of k are in the reciprocal axes of the conventional cell.", "The remaining notes are on the crystal's structure and ground state.", "The gap of a halide in r²SCAN is typically 25 to 35% too narrow, by our tests."], "caution": "Some of these results are doubtful; see the notes after them.", "structure": {"cell": {"a": 8.322, "b": 6.351, "c": 6.056, "beta": 115.63}, "sites": [["K", "4e", 0, 0.1533, 0.25], ["H", "8f", 0.1348, 0.3986, 0.8059], ["F", "4e", 0, 0.7313, 0.25], ["F", "8f", 0.228, 0.4875, 0.3348]], "relaxed_in": "r²SCAN", "starting_structure": "a calculated one from the Alexandria database"}, "values": {"electron_mass_mₑ": 0.59, "electron_density_of_states_mass_mₑ": 0.59, "effective_density_of_conduction_states_at_300_K_per_cm3": 1.1e+19, "conduction_bottom_at": "Γ", "distance_to_the_next_conduction_band_eV": 3.22, "hole_mass_mₑ": 19, "hole_masses_by_direction_mₑ": {"at 2° from the normal to the bc plane": 9.9, "at 2° from c": 28, "along b": 43}, "hole_density_of_states_mass_mₑ": 21, "effective_density_of_valence_states_at_300_K_per_cm3": 2.4e+21, "valence_top_at": "zone-boundary point k = (1, 0, 0)", "distance_to_the_next_valence_band_eV": 0.0}, "ground_state": {"method": "r²SCAN", "program": "dft", "energy_above_hull_meV_per_atom": 10, "magnetic_order": "none"}, "notes_on_the_results": {"notes": ["HSE06 puts the valence top near k = (0, 0.67, 0), so the holes' masses may differ from these.", "The remaining notes are on the crystal's structure and ground state.", "The crystal's relaxation moved far from the starting structure.", "The crystal lies 10 meV per atom above another structure of this formula, one built by analogy with a form of CsH₂F₃, in space group P2_12_12_1."]}, "run_times": {"this_property": ["r²SCAN single point with band energies, 2 runs (12 atoms, 60 k-points): 11 s (bands at 1 k-point) and 22 s (bands at 114 k-points) on 4 vCPUs (Intel Xeon).", "r²SCAN single point with band energies, 4 runs (12 atoms, 60 k-points): from 3 s (bands at 230 k-points) to 9 s (bands at 320 k-points) on 16 vCPUs, summing to 26 s.", "BoltzTraP2, band interpolation and Boltzmann transport (12 atoms, 9 bands, 610 irreducible k-points): 11 s on 4 vCPUs (AMD EPYC).", "Together these used 9.9 vCPU-minutes."]}}